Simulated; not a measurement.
{"formula": "C8H8N4O2S", "space_group": "Cc", "property": "relaxed structure and formation energy", "method": {"name": "r²SCAN+rVV10", "program": "dft", "known_error": "On molecular and organic crystals with hydrogen in our tests, none with a Hubbard U, it put 14 formation energies 0.1 eV per atom below their measured enthalpies, and made volumes 5% too small, on average. Its competing phases and elements may have used any of our builds. Put on one zero, their energies agreed within 0.13 meV per atom in nine of ten, but about one magnetic run in fifty ended in another state."}, "notes": ["The hull is built from a list of measured and predicted phases of these elements, in the same method. Most of those were relaxed by a learned potential and then loosely by DFT, which in a few left the potential's cell as it was.", "The formation energy leaves out zero-point energy, which matters with so much hydrogen, and in our tests those of compounds rich in N–H bonds lay 0.06 to 0.19 eV per atom below their measured enthalpies.", "The cohesive energy is relative to free atoms, and not to free molecules.", "An organic compound can lie far above the hull and still keep, since its bonds change only over high barriers.", "The groups are judged by their atoms' distances, and leave out bonds to metals.", "A label such as C1 counts that element's sites, in the structure's order.", "The formation energy is relative to graphite, H₂ molecules, O₂ molecules, N₂ molecules and orthorhombic S₈.", "Our list of phases has no other structure of this formula, so none was compared.", "In a crystal of molecules, the gap in r²SCAN+rVV10 was typically 35 to 45% narrower than by G₀W₀ in our tests."], "values": {"formation_energy_eV_per_atom": -0.097, "energy_above_hull_meV_per_atom": 304, "cohesive_energy_eV_per_atom": 4.81, "band_gap_eV": 4.01, "gap_is_direct": false, "least_direct_gap_eV": 4.05, "density_g_per_cm3": 1.62, "volume_Å3_per_atom": 10.02, "magnetic_order": "none", "covalent_groups_of_non_metals_per_formula_unit": {"C8H8N4O2S": 1}, "dimensions_of_bonding": 0, "is_polar": true, "nearest_neighbours_Å": {"H–N": 1.05, "C–H": 1.08, "N–N": 1.29, "C–N": 1.33, "C–C": 1.39, "O–S": 1.45}, "neighbours": {"C1, C2, C3, C4 and C5": "1 H at 1.08 Å and 2 C at 1.39 Å (C–C–C 118 to 120°)", "C6": "2 N at 1.33 and 1.34 Å (108° apart) and 1 C at 1.48 Å", "C7": "2 H at 1.09 Å (111° apart), 1 C at 1.48 Å and 1 S at 1.81 Å (C–C–S 105°)", "C8": "2 C at 1.39 Å (122° apart) and 1 S at 1.76 Å", "H1, H2, H3, H5, H6, H7 and H8": "1 C at 1.08 to 1.09 Å", "H4": "1 N at 1.05 Å, facing 1 N at 1.81 Å (N–H···N 161°)", "O1 and O2": "1 S at 1.45 Å", "N1 and N2": "2 N at 1.29 to 1.35 Å (107 to 110° apart)", "N3": "1 C at 1.33 Å and 1 N at 1.35 Å (C–N–N 106°)", "N4": "1 H at 1.05 Å, 1 C at 1.34 Å and 1 N at 1.34 Å (C–N–N 109°)", "S": "2 O at 1.45 Å (118° apart) and 2 C at 1.76 and 1.81 Å"}, "lowest_mixture_of_other_formulas": [{"formula": "NH4CH2O2N", "space_group": "Ibam", "share_of_atoms": 0.478, "formation_energy_eV_per_atom": -0.731, "structure_is_from": "the Materials Project"}, {"formula": "C", "share_of_atoms": 0.296}, {"formula": "(NH4)2S5", "space_group": "P2_1/c", "share_of_atoms": 0.13, "formation_energy_eV_per_atom": -0.3, "structure_is_from": "the Materials Project"}, {"formula": "N2", "space_group": "P4_2/mnm", "share_of_atoms": 0.052, "formation_energy_eV_per_atom": -0.047, "structure_is_from": "the Materials Project"}, {"formula": "C3H6N6", "space_group": "P2_1/c", "share_of_atoms": 0.043, "formation_energy_eV_per_atom": -0.23}], "energy_above_that_mixture_meV_per_atom": 304}, "measured": ["Measured at an unlisted temperature: a = 22.889 Å, b = 5.031 Å, c = 9.138 Å and β = 105.39° (Acta Crystallographica B, 2008; COD 2104232). The relaxed volume is 9.1% smaller. In the measured cell, the relaxed fractional coordinates put the farthest atom 0.51 Å from its measured place.", "Measured: volume 11.03 Å³/atom (293 K, diffraction)."], "structure": {"cell": {"a": 22.81, "b": 4.97, "c": 8.725, "beta": 111.26}, "sites": [["C", "4a", 0, 0.0343, 0], ["C", "4a", 0.0067, 0.4228, 0.176], ["C", "4a", 0.061, 0.0835, 1.0081], ["C", "4a", 0.0679, 0.4667, 0.1843], ["C", "4a", 0.0948, 0.299, 0.0999], ["C", "4a", 0.2819, 0.2059, 0.4208], ["C", "4a", 0.3424, 0.2138, 0.3954], ["C", "4a", 0.4735, 0.294, 0.5833], ["H", "4a", 0.0826, 0.0491, 0.4451], ["H", "4a", 0.0948, 0.3685, 0.7576], ["H", "4a", 0.1422, 0.3368, 0.105], ["H", "4a", 0.2613, 0.2199, 0.942], ["H", "4a", 0.3414, 0.3409, 0.2926], ["H", "4a", 0.3595, 0.0136, 0.3833], ["H", "4a", 0.4735, 0.3636, 0.9333], ["H", "4a", 0.485, 0.0517, 0.2403], ["O", "4a", 0.3889, 0.2279, 0.7171], ["O", "4a", 0.3875, 0.3469, 0.0672], ["N", "4a", 0.2034, 0.0632, 0.4844], ["N", "4a", 0.2024, 0.3229, 0.481], ["N", "4a", 0.2504, 0.4186, 0.4412], ["N", "4a", 0.2531, 0.0137, 0.9477], ["S", "4a", 0.3977, 0.3653, 0.5807]], "relaxed_in": "r²SCAN+rVV10", "before_relaxation": {"source": "a measured one from the Crystallography Open Database", "space_group": "Cc", "cell": {"a": 22.889, "b": 5.031, "c": 9.138, "beta": 105.39}, "sites": [["C", "4a", 0, 0.0402, 0], ["C", "4a", 0.0065, 0.4077, 0.1752], ["C", "4a", 0.0593, 0.0865, 0.9968], ["C", "4a", 0.0657, 0.4516, 0.1705], ["C", "4a", 0.0916, 0.2914, 0.0827], ["C", "4a", 0.2901, 0.2045, 0.4332], ["C", "4a", 0.3542, 0.205, 0.4273], ["C", "4a", 0.4743, 0.2983, 0.5895], ["H", "4a", 0.0772, 0.0191, 0.4374], ["H", "4a", 0.088, 0.4107, 0.7267], ["H", "4a", 0.1315, 0.3214, 0.0811], ["H", "4a", 0.2623, 0.207, 0.9449], ["H", "4a", 0.358, 0.3011, 0.3382], ["H", "4a", 0.3679, 0.0241, 0.4208], ["H", "4a", 0.4777, 0.4032, 0.9431], ["H", "4a", 0.4886, 0.0142, 0.2345], ["O", "4a", 0.3879, 0.2274, 0.7238], ["O", "4a", 0.3882, 0.3583, 0.0817], ["N", "4a", 0.2023, 0.0681, 0.4516], ["N", "4a", 0.202, 0.3244, 0.4467], ["N", "4a", 0.2566, 0.4168, 0.4354], ["N", "4a", 0.2577, 0.0092, 0.9443], ["S", "4a", 0.3994, 0.3606, 0.5949]]}}, "notes_on_the_results": {"notes": ["DFT reaches this structure both by itself and after a learned potential has taken the relaxation's first steps. No distortion of lower symmetry was looked for, except any that an order of spins or orbitals brings, so the crystal may be unstable against one.", "Its volume ends 9% smaller than in the measured structure from which it began. The calculation leaves out thermal and zero-point expansion.", "The strongest bonds, judged by their lengths, form separate C₈H₈O₂N₄S groups, and the shortest contact between those is H–N at 1.81 Å. Between atoms other than H it is N–N at 2.82 Å.", "No moments survive from a start with parallel spins.", "The band gap is indirect, from the zone-boundary point k = (0.5, 0.5, −0.5) to a point near k = (1, 0.35, 0). The least direct gap lies at a point near k = (0.22, 0.52, −0.13). Here k is in the reciprocal axes of the conventional cell."]}, "run_times": {"relaxation_and_ground_state": ["The learned potential PET-MAD, first guess at the structure, which DFT may not use (46 atoms): 29 s on 4 vCPUs (AMD EPYC).", "r²SCAN+rVV10 single point, 2 runs (46 atoms, 25 k-points, spin-polarised): 13 to 14 s each on 16 vCPUs (AMD EPYC).", "r²SCAN+rVV10 relaxation, 5 runs (46 atoms): from 8 s (24 k-points, 2 steps) to 30 s (25 k-points, 13 steps) on 16 vCPUs (AMD EPYC), summing to 93 s.", "r²SCAN+rVV10 single point with band energies, 3 runs (46 atoms, 24 k-points): from 15 s (bands at 15 k-points) to 33 s (bands at 75 k-points) on 16 vCPUs, summing to 67 s.", "Together these used 52 vCPU-minutes."]}}